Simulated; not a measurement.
{"formula": "Zr2Cr2Si2C", "space_group": "C2/m", "property": "altermagnetism and spin splitting", "method": {"name": "r²SCAN", "program": "dft", "known_error": "Its classing of a given order agreed with a second analysis for all 137 antiferromagnets in our tests, so it is as sure as the calculated order and structure."}, "notes": ["In the calculated order, spins are opposed in all of the Cr–Cr pairs at 2.53 Å and in none at 3.65 Å. The real crystal's pattern can be another.", "The remaining notes are on the crystal's structure and ground state.", "r²SCAN puts the magnetic metals Cr, Fe and Co too low in energy beside many of their compounds, so one that has been made can seem unstable, most of all where that element is among its competing phases.", "r²SCAN can give a metal moments that are too large, or that the real one lacks, and can choose the wrong order."], "structure": {"cell": {"a": 10.231, "b": 3.652, "c": 6.574, "beta": 124.7}, "sites": [["Zr", "4i", 0.4308, 0, 0.7061], ["Cr", "4i", 0.2086, 0, 0.0858], ["Si", "4i", 0.1393, 0, 0.6652], ["C", "2a", 0, 0, 0]], "relaxed_in": "r²SCAN", "starting_structure": "a calculated one from the Alexandria database"}, "values": {"is_altermagnet": false, "largest_spin_moment_within_a_sphere_μB": 1.26}, "ground_state": {"method": "r²SCAN", "program": "dft", "energy_above_hull_meV_per_atom": 68, "magnetic_order": "antiferromagnetic"}, "notes_on_the_results": {"notes": ["It isn't an altermagnet, since a translation takes one spin's atoms to the other's, which makes the two spins' bands the same at every k-point. None of the orders that were searched is one."]}}